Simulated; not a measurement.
{"formula": "NbF5", "space_group": "Pmc2_1", "property": "phonon spectrum", "method": {"name": "harmonic phonons by finite displacements in r²SCAN+rVV10", "program": "The DFT code for the forces and phonopy 4.13 for the interpolation, with our own scripts for the force constants and sums", "known_error": "In our tests of r²SCAN on insulators without moments, the highest optical frequency at Γ, without any longitudinal shift, was typically 1.3% from the measured one (91 crystals) and the entropy at 298 K 1.2% (62), with nine in ten within about 6 and 4%, but one soft polar mode was 30% too low."}, "notes": ["The force constants are from frozen waves at 8 distinct wavevectors, on a superlattice that is at least 11 Å across.", "The LO–TO splitting is from Born charges and ε∞ found by perturbation theory with r²SCAN.", "The optical frequencies at Γ are without the shift of the longitudinal modes.", "The sums over the modes are given whether or not the crystal survives to each temperature, and leave out anharmonicity and thermal expansion.", "An instability between the calculated wavevectors could be missed, as could a weak one to a uniform strain.", "The Debye temperature is that of a Debye spectrum with the same mean frequency, and can lie far from the usual one, which rests on the sound waves.", "Wavevectors q are in the reciprocal axes of the conventional cell.", "The remaining notes are on the crystal's structure and ground state.", "The gap of a halide in r²SCAN+rVV10 is typically 25 to 35% too narrow, by our tests."], "caution": "Some of these results are doubtful; see the notes after them.", "values": {"has_imaginary_modes": null, "highest_frequency_cm-1": 768, "optical_frequencies_at_gamma_cm-1": [17, 30, 39, 44, 45, 49, 66, 74, 78, 80, 89, 99, 100, 108, 118, 121, 127, 127, 137, 137, 147, 162, 163, 164, 168, 177, 180, 187, 198, 200, 207, 209, 214, 215, 224, 226, 235, 240, 241, 247, 249, 268, 273, 288, 292, 359, 361, 371, 377, 435, 436, 485, 492, 655, 670, 671, 673, 680, 691, 696, 696, 704, 714, 723, 728, 732, 742, 742, 761], "highest_longitudinal_frequency_at_gamma_cm-1": 768, "frequencies_at_zone_boundary_cm-1": {"q = (0, 1/2, 0)": [7, 22, 23, 31, 36, 38, 40, 43, 47, 62, 71, 80, 88, 92, 96, 99, 104, 114, 116, 129, 133, 134, 136, 146, 164, 165, 166, 171, 174, 181, 192, 194, 204, 204, 212, 216, 224, 228, 234, 236, 247, 248, 249, 250, 265, 274, 289, 294, 359, 360, 374, 375, 435, 436, 502, 508, 660, 662, 672, 676, 694, 695, 699, 701, 711, 718, 721, 723, 742, 748, 762, 763], "q = (0, 0, 1/2)": [10, 10, 19, 19, 40, 40, 42, 42, 56, 56, 76, 76, 90, 90, 99, 99, 107, 107, 125, 125, 134, 134, 139, 139, 166, 166, 166, 166, 178, 178, 193, 193, 203, 203, 212, 212, 230, 230, 230, 230, 240, 240, 248, 248, 271, 271, 289, 289, 360, 360, 377, 377, 435, 435, 489, 489, 664, 664, 683, 683, 689, 689, 696, 696, 719, 719, 728, 728, 743, 743, 760, 760], "q = (0, 1/2, 1/2)": [14, 14, 22, 22, 40, 40, 42, 42, 53, 53, 76, 76, 94, 94, 99, 99, 106, 106, 123, 123, 132, 132, 140, 140, 166, 166, 168, 168, 176, 176, 194, 194, 202, 202, 216, 216, 226, 226, 230, 230, 246, 246, 249, 249, 272, 272, 290, 290, 360, 360, 374, 374, 435, 435, 498, 498, 667, 667, 681, 681, 687, 687, 700, 700, 714, 714, 720, 720, 748, 748, 760, 760], "q = (1/2, 0, 0)": [22, 28, 30, 34, 43, 46, 48, 60, 75, 76, 79, 84, 95, 96, 96, 97, 112, 116, 118, 128, 129, 130, 136, 141, 158, 167, 168, 179, 184, 187, 199, 204, 208, 209, 212, 214, 215, 230, 231, 233, 244, 245, 248, 250, 277, 279, 280, 286, 362, 366, 367, 371, 461, 469, 483, 490, 658, 661, 675, 675, 675, 682, 702, 707, 720, 726, 726, 732, 744, 745, 749, 762], "q = (1/2, 1/2, 0)": [23, 28, 29, 29, 39, 48, 50, 61, 72, 78, 80, 83, 94, 95, 96, 97, 108, 110, 122, 127, 127, 129, 138, 142, 159, 168, 171, 179, 179, 188, 200, 202, 207, 208, 209, 209, 218, 222, 232, 234, 244, 245, 246, 249, 277, 279, 280, 288, 364, 364, 368, 370, 462, 467, 478, 484, 658, 660, 672, 672, 673, 682, 696, 712, 715, 721, 723, 730, 740, 742, 758, 765], "q = (1/2, 1/2, 1/2)": [32, 32, 38, 38, 42, 42, 48, 48, 76, 76, 80, 80, 95, 95, 96, 96, 116, 116, 124, 124, 132, 132, 134, 134, 168, 168, 172, 172, 185, 185, 192, 192, 205, 205, 215, 215, 223, 223, 232, 232, 244, 244, 246, 246, 278, 278, 283, 283, 364, 364, 369, 369, 468, 468, 474, 474, 667, 667, 672, 672, 686, 686, 697, 697, 721, 721, 722, 722, 749, 749, 754, 754], "q = (1/2, 0, 1/2)": [34, 34, 36, 36, 41, 41, 47, 47, 80, 80, 81, 81, 96, 96, 99, 99, 115, 115, 122, 122, 130, 130, 133, 133, 166, 166, 175, 175, 192, 192, 192, 192, 207, 207, 210, 210, 222, 222, 233, 233, 246, 246, 247, 247, 278, 278, 283, 283, 364, 364, 369, 369, 469, 469, 477, 477, 668, 668, 672, 672, 691, 691, 693, 693, 725, 725, 729, 729, 746, 746, 753, 753]}, "dispersion_cm-1": {"(ζ, 0, 0)": {"ζ = 0": [0, 0, 0, 17, 30, 39, 43, 45, 49, 66, 74, 78, 79, 89, 99, 100, 107, 118, 121, 127, 127, 137, 147, 156, 162, 164, 167, 177, 180, 187, 198, 200, 202, 207, 209, 214, 215, 224, 235, 240, 241, 247, 247, 251, 268, 273, 288, 292, 359, 361, 371, 377, 436, 485, 489, 492, 655, 670, 671, 673, 680, 691, 696, 704, 714, 720, 728, 732, 742, 742, 761, 764], "ζ = 1/4*": [12, 22, 29, 30, 32, 42, 50, 56, 58, 66, 76, 78, 81, 92, 105, 107, 110, 115, 120, 121, 125, 143, 146, 151, 156, 162, 167, 176, 178, 194, 197, 204, 205, 210, 210, 213, 214, 225, 234, 237, 243, 247, 248, 250, 271, 275, 286, 289, 360, 363, 369, 375, 446, 480, 486, 491, 656, 666, 673, 673, 678, 686, 697, 711, 715, 720, 729, 736, 741, 742, 755, 764], "ζ = 1/2": [22, 28, 30, 34, 43, 46, 48, 60, 75, 76, 79, 84, 95, 96, 96, 97, 112, 116, 118, 128, 129, 130, 136, 141, 158, 167, 168, 179, 184, 187, 199, 204, 208, 209, 212, 214, 215, 230, 231, 233, 244, 245, 248, 250, 277, 279, 280, 286, 362, 366, 367, 371, 461, 469, 483, 490, 658, 661, 675, 675, 675, 682, 702, 707, 720, 726, 726, 732, 744, 745, 749, 762]}, "(0, ζ, 0)": {"ζ = 0": [0, 0, 0, 17, 30, 39, 44, 45, 49, 67, 74, 78, 79, 89, 99, 100, 108, 119, 121, 127, 127, 137, 137, 147, 163, 164, 166, 167, 179, 180, 187, 198, 200, 207, 214, 214, 224, 226, 235, 238, 240, 247, 248, 249, 269, 273, 290, 292, 359, 361, 371, 378, 435, 436, 492, 512, 655, 670, 673, 673, 691, 696, 696, 702, 707, 714, 723, 732, 742, 742, 761, 768], "ζ = 1/4*": [5, 14, 20, 20, 32, 40, 42, 44, 48, 65, 72, 79, 84, 91, 97, 103, 103, 117, 118, 128, 130, 136, 137, 146, 164, 164, 167, 168, 177, 181, 189, 196, 201, 205, 211, 217, 224, 227, 234, 237, 243, 247, 249, 250, 266, 274, 289, 293, 359, 360, 372, 377, 435, 436, 496, 511, 657, 665, 672, 680, 685, 697, 698, 702, 713, 713, 721, 732, 737, 746, 761, 766], "ζ = 1/2": [7, 22, 23, 31, 36, 38, 40, 43, 47, 62, 71, 80, 88, 92, 96, 99, 104, 114, 116, 129, 133, 134, 136, 146, 164, 165, 166, 171, 174, 181, 192, 194, 204, 204, 212, 216, 224, 228, 234, 236, 247, 248, 249, 250, 265, 274, 289, 294, 359, 360, 374, 375, 435, 436, 502, 508, 660, 662, 672, 676, 694, 695, 699, 701, 711, 718, 721, 723, 742, 748, 762, 763]}, "(0, 0, ζ)": {"ζ = 0": [0, 0, 0, 17, 31, 39, 43, 45, 50, 66, 74, 78, 80, 89, 99, 100, 107, 118, 121, 127, 127, 137, 137, 147, 162, 163, 167, 167, 177, 180, 187, 198, 200, 209, 211, 214, 215, 226, 234, 235, 241, 244, 247, 249, 268, 276, 288, 292, 359, 361, 377, 377, 435, 436, 485, 495, 657, 671, 673, 680, 686, 696, 696, 704, 714, 723, 728, 730, 738, 742, 761, 761], "ζ = 1/4*": [5, 12, 15, 16, 35, 40, 43, 44, 49, 64, 74, 78, 83, 95, 99, 100, 100, 117, 122, 127, 129, 136, 137, 144, 164, 164, 167, 167, 176, 180, 189, 196, 201, 208, 210, 214, 220, 227, 233, 234, 241, 242, 247, 249, 269, 274, 289, 291, 359, 360, 377, 377, 435, 436, 486, 493, 659, 669, 677, 681, 685, 696, 696, 699, 716, 722, 728, 729, 740, 743, 761, 761], "ζ = 1/2": [10, 10, 19, 19, 40, 40, 42, 42, 56, 56, 76, 76, 90, 90, 99, 99, 107, 107, 125, 125, 134, 134, 139, 139, 166, 166, 166, 166, 178, 178, 193, 193, 203, 203, 212, 212, 230, 230, 230, 230, 240, 240, 248, 248, 271, 271, 289, 289, 360, 360, 377, 377, 435, 435, 489, 489, 664, 664, 683, 683, 689, 689, 696, 696, 719, 719, 728, 728, 743, 743, 760, 760]}}, "density_of_states": {"bin_width_cm-1": 40, "percent_of_modes": [7, 9, 10, 8, 10, 12, 8, 3, 1, 5, 1, 2, 2, 0, 0, 0, 6, 8, 7, 1]}, "mean_frequency_cm-1": 305, "mean_frequency_by_element_cm-1": {"Nb": 264, "F": 313}, "debye_temperature_of_the_mean_frequency_K": 584, "widest_gap_cm-1": 143, "branch_groups": [{"branches": 44, "range_cm-1": [0, 254], "kinetic_energy_percent": {"F": 81, "Nb": 19}}, {"branches": 4, "range_cm-1": [265, 294], "kinetic_energy_percent": {"F": 83, "Nb": 17}}, {"branches": 4, "range_cm-1": [359, 378], "kinetic_energy_percent": {"F": 94}}, {"branches": 4, "range_cm-1": [435, 512], "kinetic_energy_percent": {"F": 98}}, {"branches": 16, "range_cm-1": [655, 768], "kinetic_energy_percent": {"F": 83, "Nb": 17}}], "zero_point_energy_meV_per_atom": 56.7, "vibrational_free_energy_meV_per_atom": {"50 K": 56, "100 K": 52, "200 K": 35, "298 K": 10, "600 K": -103, "1000 K": -310}, "vibrational_entropy_J_per_K_mol_atoms": {"50 K": 4.7, "100 K": 10.7, "200 K": 20.6, "298 K": 28.0, "600 K": 43.3, "1000 K": 55.5}, "isochoric_heat_capacity_J_per_K_mol_atoms": {"50 K": 6.1, "100 K": 11.5, "200 K": 17.1, "298 K": 20.0, "600 K": 23.3, "1000 K": 24.3}, "isochoric_specific_heat_at_298_K_J_per_g_K": 0.639, "mean_on_site_force_constant_N_per_m": {"Nb": 746, "F": 172}, "rms_displacement_along_one_axis_at_298_K_Å": null, "rms_displacement_along_one_axis_at_0_K_Å": null, "rms_displacement_by_axis_at_298_K_Å": null}, "measured": ["Measured on NbF5 (C2/m): heat capacity 32.2 cal/(mol K) (298 K).", "Measured on NbF5 (C2/m): heat capacity 134.7 J/(mol K) (298 K).", "Measured on NbF5 (monoclinic, C2/m): standard entropy 160 J/(mol K), or 26.7 J/(K·mol of atoms) (298 K).", "Measured on NbF5 (monoclinic, C2/m): standard entropy 160 J/(mol K) (298 K)."], "structure": {"cell": {"a": 5.75, "b": 7.323, "c": 9.276}, "sites": [["Nb", "2a", 0, 0.0622, 0], ["Nb", "2b", 0.5, 0.4002, 0.1064], ["F", "2a", 0, 0.0842, 0.6638], ["F", "2a", 0, 0.2871, 0.9076], ["F", "2b", 0.5, 0.3048, 0.9202], ["F", "2b", 0.5, 0.368, 0.3044], ["F", "4c", 0.242, 0.0512, 0.4086], ["F", "4c", 0.2449, 0.2002, 0.1252], ["F", "4c", 0.2646, 0.4322, 0.591]], "relaxed_in": "r²SCAN+rVV10", "starting_structure": "a guess, made by putting other elements into another crystal's structure, and relaxing or resizing it with learned potentials"}, "ground_state": {"method": "r²SCAN+rVV10", "program": "dft", "energy_above_hull_meV_per_atom": 28, "magnetic_order": "none"}, "notes_on_the_results": {"notes": ["No mode is imaginary at the wavevectors that were calculated. Between them the interpolation dips to 4i cm⁻¹ in a few modes, which is probably its own error.", "The mode of 7 cm⁻¹ at q = (0, 1/2, 0) is within the calculation's noise of zero, and so might be imaginary.", "The zone's boundary is listed only where a wave doubles the cell. The softest mode there has 54% of its kinetic energy on F and 46% on Nb, and moves the atoms mostly along a. F moves furthest.", "The displacements are unsettled and may be far off, and the sums at 50 to 200 K are less sure than the rest, since they rest on the longest waves, which the interpolation makes too soft.", "The dispersion's lines are in the reciprocal axes of the conventional cell, and run from Γ up to the wave that doubles the primitive cell. A point with * is interpolated, which is least sure for the lowest branches, and can make a real mode imaginary. At ζ = 0 the longitudinal modes have their shift for that direction. Here the interpolation may well make the lowest modes too soft.", "The remaining notes are on the crystal's structure and ground state.", "The crystal's relaxation began in space group P2_1 with 24 atoms in the primitive cell, and ended within 0.03 Å of the higher symmetry of space group Pmc2_1.", "The crystal lies 28 meV per atom above another structure of this formula, one from the Materials Project in space group C2/m."]}, "run_times": {"this_property": ["r²SCAN+rVV10 single point (24 atoms, 32 k-points): 21 s on 4 vCPUs (Intel Xeon).", "r²SCAN+rVV10 single point, 177 runs: from 5 s (24 atoms, 32 k-points) to 98 s (48 atoms, 16 k-points) on 16 vCPUs, summing to 67 min.", "r²SCAN DFPT permittivity and Born charges with their ground state (24 atoms, 24 k-points, further k-points of its own for the field's response): 28 s on 16 vCPUs (Intel Xeon).", "phonopy, phonon spectrum and thermal properties from given force constants (24 atoms): 4 s on 4 vCPUs (AMD EPYC).", "phonopy, phonon density of states from given force constants (24 atoms): 2 s on 4 vCPUs (AMD EPYC).", "phonopy, phonon dispersion from given force constants (24 atoms): 1 s on 4 vCPUs (AMD EPYC).", "Together these used 18 vCPU-hours."]}}